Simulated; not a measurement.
{"formula": "Cs2LaYSe4", "space_group": "P-3m1", "property": "refractive index and optical absorption", "method": {"name": "r²SCAN+rVV10 by independent particles, moved to HSE06's gap, without excitons, local fields, phonons or spin–orbit coupling", "program": "dft", "known_error": "In our tests on 54 crystals with direct gaps over 1.2 eV, it missed the refractive index measured below the gap by 3% on average, while Abbe numbers were about a quarter too high, and absorption near the edge was often only half the measured."}, "notes": ["r²SCAN+rVV10 misplaces the f levels of La, so the transitions from or to them are unreliable.", "The onsets share the error of HSE06's gap. In our tests on 150 semiconductors to which it gave 1 to 4 eV, HSE06 missed the measured gap by 0.3 eV on average, and was up to about 1 eV too narrow in ionic ones.", "The remaining notes are on the crystal's structure and ground state.", "The gap in r²SCAN+rVV10 is typically 20 to 30% too narrow, by our tests."], "caution": "Some of these results are doubtful; see the notes after them.", "structure": {"cell": {"a": 4.331, "c": 16.627}, "sites": [["Cs", "2d", "1/3", "2/3", 0.2548], ["La", "1a", 0, 0, 0], ["Y", "1b", 0, 0, 0.5], ["Se", "2d", "1/3", "2/3", 0.5906], ["Se", "2d", "1/3", "2/3", 0.8997]], "relaxed_in": "r²SCAN+rVV10", "starting_structure": "a calculated one from the Open Quantum Materials Database"}, "values": {"refractive_index_at_long_wavelengths": 2.25, "electronic_permittivity": 5.07, "refractive_index_at_589_nm": 2.39, "refractive_index_at_589_nm_by_polarisation": {"across c": 2.42, "along c": 2.33}, "birefringence_at_long_wavelengths": 0.07, "birefringence_at_589_nm": 0.095, "abbe_number": 11, "onset_of_direct_absorption_at_1_per_μm_eV": 3.22, "onset_above_band_gap_eV": 0.44, "onset_of_direct_absorption_at_10_per_μm_eV": 3.42, "direct_absorption_at_589_nm_per_μm": 0, "efficiency_of_an_ideal_solar_cell_0.5_μm_thick_by_direct_absorption_percent": 2.3}, "ground_state": {"method": "r²SCAN+rVV10", "program": "dft", "energy_above_hull_meV_per_atom": 10, "magnetic_order": "none"}, "notes_on_the_results": {"notes": ["Every transition is moved up by 0.50 eV, which makes the least direct gap 3.21 eV, as in HSE06. The band gap in HSE06 is 2.78 eV, and without phonons nothing is absorbed between the two.", "The transition across r²SCAN+rVV10's least direct gap, at M, is allowed: its Kane energy 2|p|²/m is 1.04 eV, as a mean over polarisations (1.6 across c and 0.00 along c).", "Some polarisation reaches 1 per μm at 3.21 eV, and at 3.34 eV all of them do, a spread of 0.13 eV. By axis, it is first reached at 3.21 eV across c and 3.34 eV along c.", "Up to 10 eV, the mean ε₂, smoothed by 0.1 eV, has peaks of 6.0 at 4.1 eV and 8.5 at 7.2 eV.", "Sunlight (AM1.5G) offers 3.3 mA/cm² above the band gap of 2.78 eV, of which a film 500 nm thick on a mirror, with no reflection at its front, absorbs 1.0 by direct transitions. With only the radiative loss of a perfect absorber with that gap, a film's efficiency would be 2.3%. With so indirect a gap a real film also absorbs with a phonon's help, as silicon does, and could be far more efficient.", "Spin–orbit coupling, which is left out, narrows the least direct gap by 0.09 eV, and may move the onsets by as much."]}, "run_times": {"this_property": ["HSE06 single point with band energies (8 atoms, 36 k-points, bands at 2 k-points): 23 s on 16 vCPUs (Intel Xeon).", "r²SCAN+rVV10 single point with independent-particle optics (8 atoms, 98 k-points, 116 bands, k·p interpolation between the k-points): 60 s on 4 vCPUs (Intel Xeon).", "r²SCAN+rVV10 single point with independent-particle optics (8 atoms, 98 k-points, 1 k-point for the optics, 37 empty bands): 34 s on 4 vCPUs (Intel Xeon).", "Together these used 12 vCPU-minutes."]}}